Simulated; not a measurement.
{"formula": "KMg2FeAlSi3O12", "space_group": "P1", "property": "orbital make-up of the electronic states", "method": {"name": "r²SCAN+U (U = 2.5 eV on Fe), with Löwdin's projections of the states", "program": "our DFT code", "known_error": "In our tests on eleven compounds of Cr to Ni, VASP's U, which acts on other orbitals than our DFT code's, gave the d states 1 to 9 points more of the valence edge, in one made the lowest empty state another band's, and moved the d states' centre up by up to 0.4 eV and the anion's p down by up to 0.6 in the five where those were compared, while another choice of orbitals often changes a share by 10 to 60% of itself."}, "notes": ["Our DFT code projects the states on free atoms' orbitals, made orthogonal by Löwdin's method, and our own script averages over energy, so counts and shares are approximate.", "A shell's centre is the mean energy of the middle 80% of its filled states, over all its element's atoms, and its marks are the means around their 10% and 90% points. Its count includes its share of the bonds, so a formally empty shell has one too.", "What a shell has below the lowest energy that is counted, as in the 2s bands of N, O and F, is left out, so its count can be short.", "Energies are from the valence-band top, and states are counted down to −12 eV, or −17 for K 3p. A shell may have gaps between its marks, so its centre is a mean and needn't be a level. Weight in a distant band can pull a mark far out, and the centre too.", "The U lowers the filled states of the shell that it acts on and raises the empty ones, so these figures depend on its size.", "The shares of the highest filled and the lowest empty state are means over any states that are degenerate with them. Those within 0.3 eV can differ, since a flatter band nearby can outweigh that state.", "The rest of the states lies in shells that aren't named, such as most elements' outer s, or in no orbital, as between the atoms. Most metals' empty p shells aren't projected on, so their neighbours' counts and shares take in part of that weight.", "The remaining notes are on the crystal's structure and ground state.", "In our tests on oxides, the gap in r²SCAN with a U missed measured ones by 0.5 eV on average, and was about as often too wide as too narrow.", "r²SCAN+U can choose the wrong magnetic order, or give one to a crystal that really has none."], "caution": "The crystal's structure or ground state is in some doubt; see the notes after the results.", "values": {"filled_shells": {"K 3p": {"electrons_per_atom": 6.0, "centre_eV": -11.38, "lower_mark_eV": -11.4, "upper_mark_eV": -11.4}, "Fe 3d": {"electrons_per_atom": 5.6, "centre_eV": -5.13, "lower_mark_eV": -6.7, "upper_mark_eV": -1.5}, "Al 3p": {"electrons_per_atom": 0.7, "centre_eV": -3.56, "lower_mark_eV": -5.7, "upper_mark_eV": -1.6}, "Si 3p": {"electrons_per_atom": 0.9, "centre_eV": -5.15, "lower_mark_eV": -7.5, "upper_mark_eV": -2.8}, "O 2p": {"electrons_per_atom": 5.2, "centre_eV": -2.95, "lower_mark_eV": -6.2, "upper_mark_eV": -0.7}}, "shares_within_0.3_eV_of_the_valence_band_top_percent": {"O 2p": 92, "Fe 3d": 5, "the rest": 2}, "shares_within_0.3_eV_of_the_conduction_band_bottom_percent": {"O 2p": 63, "Fe 3d": 29, "Si 3p": 1, "the rest": 7}, "shares_of_the_highest_filled_state_percent": {"O 2p": 94, "Fe 3d": 3, "the rest": 2}, "shares_of_the_lowest_empty_state_percent": {"O 2p": 62, "Fe 3d": 30, "Si 3p": 1, "the rest": 7}}, "structure": {"cell": {"a": 5.241, "b": 5.277, "c": 10.202, "alpha": 85.88, "beta": 81.14, "gamma": 60.61}, "sites": [["K", "1a", 0.0018, 0.0048, -0.0094], ["Mg", "1a", 0.1655, 0.6844, 0.4694], ["Mg", "1a", 0.8438, 0.3288, 0.4685], ["Fe", "1a", 0.4979, 0.0036, 0.4684], ["Al", "1a", 0.6015, 0.6791, 0.1967], ["Si", "1a", 0.2686, 0.3403, 0.1933], ["Si", "1a", 0.411, 0.3317, 0.7449], ["Si", "1a", 0.7463, 0.6674, 0.7451], ["O", "1a", 0.0609, 0.504, 0.8052], ["O", "1a", 0.1771, 0.0109, 0.5651], ["O", "1a", 0.2122, 0.3384, 0.359], ["O", "1a", 0.3724, 0.5741, 0.1407], ["O", "1a", 0.4631, 0.3343, 0.5847], ["O", "1a", 0.5124, 0.0227, 0.1362], ["O", "1a", 0.5411, 0.6791, 0.3723], ["O", "1a", 0.5589, 0.0003, 0.8031], ["O", "1a", 0.5649, 0.4965, 0.8032], ["O", "1a", 0.8053, 0.6655, 0.5858], ["O", "1a", 0.8205, 0.0044, 0.3841], ["O", "1a", 0.9623, 0.4309, 0.139]], "relaxed_in": "r²SCAN+U (U = 2.5 eV on Fe)", "starting_structure": "a calculated one from the Materials Project"}, "ground_state": {"method": "r²SCAN+U", "program": "our DFT code", "energy_above_hull_meV_per_atom": 33, "magnetic_order": "antiferromagnetic"}, "notes_on_the_results": {"notes": ["The highest energy at which K 3p holds most of the states is −11.30 eV, and the next band begins 0.90 eV above that.", "The remaining notes are on the crystal's structure and ground state.", "The electrons with a U may settle in several states, and this is the lowest that a search found in this cell."]}, "run_times": {"this_property": ["Our DFT code, r²SCAN+U single point with density of states (40 atoms, 45 k-points, 462-point k-mesh for the density of states, spin-polarised): 19 min on 16 vCPUs (Intel Xeon)."]}}